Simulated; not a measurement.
{"formula": "Mg30CoMnO32", "space_group": "P4/mmm", "property": "refractive index and optical absorption", "method": {"name": "r²SCAN+U by independent particles, moved to HSE06's gap, without excitons, local fields, phonons or spin–orbit coupling", "program": "dft", "known_error": "We have no test on magnets, and in our tests on 54 other crystals with direct gaps over 1.2 eV, it missed the refractive index measured below the gap by 3% on average."}, "notes": ["In a magnet one shift for all transitions is crude, and those within an ion's own shell, which colour many such crystals, are missing. Its magnetic order, with its orbitals, has less symmetry than the given structure, and so adds to any difference between polarisations. Domains, or warmth, would average that part out.", "The onsets share the error of HSE06's gap. In our tests on 44 magnetic insulators of 3d metals, HSE06 missed the measured gap, mostly an edge of absorption, by 0.7 eV on average, and was usually too wide.", "The remaining notes are on the crystal's structure and ground state.", "In our tests on oxides, the gap in r²SCAN with a U missed measured ones by 0.5 eV on average, and was about as often too wide as too narrow.", "r²SCAN+U can choose the wrong magnetic order, or give one to a crystal that really has none."], "caution": "Some of these results are doubtful; see the notes after them.", "structure": {"cell": {"a": 8.432, "c": 8.429}, "sites": [["Mg", "1a", 0, 0, 0], ["Mg", "1b", 0, 0, 0.5], ["Mg", "2e", 0, 0.5, 0.5], ["Mg", "2f", 0, 0.5, 0], ["Mg", "4j", 0.2502, 0.2502, 0], ["Mg", "4k", 0.2491, 0.2491, 0.5], ["Mg", "8s", 0.25, 0, 0.2498], ["Mg", "8t", 0.2489, 0.5, 0.2489], ["Co", "1c", 0.5, 0.5, 0], ["Mn", "1d", 0.5, 0.5, 0.5], ["O", "2g", 0, 0, 0.2499], ["O", "2h", 0.5, 0.5, 0.2461], ["O", "4i", 0, 0.5, 0.2494], ["O", "4l", 0.2495, 0, 0], ["O", "4m", 0.2491, 0, 0.5], ["O", "4n", 0.2459, 0.5, 0], ["O", "4o", 0.2436, 0.5, 0.5], ["O", "8r", 0.2504, 0.2504, 0.25]], "relaxed_in": "r²SCAN+U (U = 2.3 eV on Co and 1.7 eV on Mn)", "starting_structure": "a calculated one from the Materials Project"}, "values": {"refractive_index_at_long_wavelengths": 1.7, "electronic_permittivity": 2.89, "refractive_index_at_589_nm": 1.72, "refractive_index_at_589_nm_by_polarisation": {"across c": 1.71, "along c": 1.72}, "birefringence_at_long_wavelengths": 0.012, "birefringence_at_589_nm": 0.014, "abbe_number": 63, "onset_of_direct_absorption_at_1_per_μm_eV": 5.05, "onset_above_band_gap_eV": 1.22, "onset_of_direct_absorption_at_10_per_μm_eV": 5.09, "direct_absorption_at_589_nm_per_μm": 0, "efficiency_of_an_ideal_solar_cell_0.5_μm_thick_by_direct_absorption_percent": 0.0}, "ground_state": {"method": "r²SCAN+U", "program": "dft", "energy_above_hull_meV_per_atom": 4, "magnetic_order": "ferrimagnetic", "kind_of_order_is_decided_in_this_method": false}, "notes_on_the_results": {"notes": ["Every transition is moved up by 1.24 eV, which makes the least direct gap 3.83 eV, as in HSE06. That is also its band gap. The calculated cell is nearly 32 copies of a smaller one, whose bands it folds together, so the least direct gap here may be an indirect gap of that smaller cell.", "The transition across r²SCAN+U's least direct gap, at A in this cell's folded zone, is weak: its Kane energy 2|p|²/m is 0.01 eV, as a mean over polarisations (0.02 across c and 0.00 along c). No transition at that point up to 3.0 eV higher has a mean Kane energy of 1 eV.", "Direct absorption that is under 1 per μm, but can still matter in a thick piece, begins at the least direct gap of 3.83 eV.", "Some polarisation reaches 1 per μm at 5.04 eV, but from 5.67 to 6.10 eV none does, and only at 6.43 eV do they all. By axis, it is first reached at 6.41 eV across c and 5.04 eV along c. In between, the strongest absorption falls back to 0.13 per μm, at 5.44 eV.", "Up to 11 eV, the mean ε₂, smoothed by 0.1 eV, has a peak of 0.38 at 5.1 eV.", "A weaker band lies below the main absorption, and the onset at 1 per μm may be either's.", "The remaining notes are on the crystal's structure and ground state.", "The lowest calculated mixture of competing phases rests on the fitted energy of Co, with which that metal's compounds are usually off by 0.1 eV for each of its atoms, and seldom by over 0.3. Alloys and other metal-rich compounds of Co are left out in r²SCAN+U, and one of them might lower the mixture.", "The magnetic order is undecided, since the lowest states are too close to rank with confidence."]}, "run_times": {"this_property": ["HSE06 single point with band energies (64 atoms, 12 k-points, bands at 4 k-points, spin-polarised): 8.8 min on 32 vCPUs (Intel Xeon).", "r²SCAN+U single point with independent-particle optics (64 atoms, 80 k-points, 422 bands, k·p interpolation between the k-points, spin-polarised): 3.5 min on 16 vCPUs (AMD EPYC).", "r²SCAN+U single point with independent-particle optics (64 atoms, 80 k-points, 1 k-point for the optics, 98 empty bands, spin-polarised): 6.0 min on 16 vCPUs (Intel Xeon).", "Together these used 7.2 vCPU-hours."]}}